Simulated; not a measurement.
{"formula": "Ba2GaTeS5", "space_group": "Cmc2_1", "property": "band gap", "method": {"name": "HSE06, without phonons or spin–orbit coupling, but for the values that name the coupling", "program": "dft", "known_error": "In our tests HSE06 closed several narrow gaps, of up to 0.3 eV, and an optical one of 0.75 eV. A zero can also be false where the real crystal has a lower symmetry."}, "notes": ["The calculation keeps the crystal's symmetry, so it could miss a gap that needs orbitals or charges to order, or atoms to pair."], "structure": {"cell": {"a": 4.293, "b": 17.38, "c": 12.736}, "sites": [["Ba", "4a", 0, 0.1069, 0], ["Ba", "4a", 0, 0.1376, 0.3613], ["Ga", "4a", 0, 0.4448, 0.2751], ["Te", "4a", 0, 0.2078, 0.6479], ["S", "4a", 0, 0.0289, 0.6868], ["S", "4a", 0, 0.2926, 0.0424], ["S", "4a", 0, 0.3219, 0.3344], ["S", "4a", 0, 0.3461, 0.6771], ["S", "4a", 0, 0.4834, 0.9218]], "relaxed_in": "r²SCAN+rVV10", "starting_structure": "a calculated one from the Alexandria database"}, "values": {"band_gap_eV": 0.0, "band_gap_with_spin_orbit_eV": 0.0}, "ground_state": {"method": "r²SCAN+rVV10", "program": "dft", "energy_above_hull_meV_per_atom": 97, "band_gap_eV": 0.0, "band_gap_with_spin_orbit_eV": 0.0, "magnetic_order": "none"}, "notes_on_the_results": {"notes": ["When HSE06 is made self-consistent with spin–orbit coupling, there is still no gap."]}, "run_times": {"this_property": ["HSE06 single point with band energies (18 atoms, 60 k-points, bands at 7 k-points): 55 s on 32 vCPUs (AMD EPYC).", "r²SCAN+SOC single point with band energies (18 atoms, 81 k-points, with a search for the band edges over many further k-points): 95 s on 16 vCPUs (AMD EPYC).", "HSE06+SOC single point with band energies (18 atoms, 60 k-points, bands at 4 k-points): 7.0 min on 16 vCPUs (AMD EPYC).", "r²SCAN single point (18 atoms, 24 k-points): 14 s on 4 vCPUs (AMD EPYC).", "r²SCAN single point (18 atoms, 180 k-points): 20 s on 16 vCPUs (AMD EPYC).", "r²SCAN single point with band energies (18 atoms, 120 k-points, bands at 118 k-points): 35 s on 16 vCPUs (AMD EPYC).", "Together these used 3.0 vCPU-hours."]}}